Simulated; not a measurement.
{"formula": "HgCd3Se4", "space_group": "Pmn2_1", "property": "point defect", "of": {"defect": "F on Se's site", "site": ["Se", "4b", 0.2485, 0.6658, 0.626]}, "method": {"name": "r²SCAN+rVV10 supercell at one k-point, searched from several starting structures in PBEsol, corrected for its size, and set against HSE06's band edges", "program": "VASP 6.6.1, with our DFT code for the band edges and the permittivity, and pydefect 0.10.1 for the correction"}, "notes": ["Charges from +1 to −1 were calculated, in a supercell of 48 atoms whose images lie 10.3 Å apart. There, at one mean-value k-point, away from Γ, VASP relaxed 14 defect structures with PBEsol, and then, with r²SCAN+rVV10, the best at each charge that the defect held. A relaxation stops, often at its first step in the second functional, once it is predicted to gain under 4 meV more in the first or 8 meV in the second, and that gain is counted. One that runs out of steps may have up to 50 meV left. The size correction (after Kumagai and Oba) uses a static permittivity of 11.6 to 12.4 by axis. Of three sites it is on the one that is lowest at a charge of +1, by 0.02 and 0.03 eV in PBEsol. Its other charges were started only there, and on another site its levels may differ.", "F₂ is taken as no richer than at 1000 K and 1 bar, and all else is at 0 K.", "The remaining notes are on the crystal's structure and ground state.", "Without spin–orbit coupling, a narrow gap in r²SCAN+rVV10 of a compound of Sb, Te, Hg or Tl can be too wide as well as too narrow.", "With spin–orbit coupling a gap in r²SCAN+rVV10 is usually too narrow, so it needn't be nearer the real one than the gap without."], "caution": "Some of these results are doubtful; see the notes after them.", "values": {"host_band_gap_eV": 1.14, "stable_charges": [1, 0, -1], "transition_levels": [{"charges": "+1/0", "above_valence_band_eV": 1.13, "below_conduction_band_eV": 0.01, "kind": "shallow donor"}, {"charges": "0/-1", "above_valence_band_eV": 1.13, "below_conduction_band_eV": 0.01}], "formation_energy_with_fermi_level_at_valence_band_top_eV": {"+1": 0.17, "0": 1.3, "-1": 2.44}, "formation_energy_with_fermi_level_in_mid_gap_eV": 0.74, "growth_for_these_energies": {"favours_the_defect": "most", "chemical_potentials_from_elements_at_0_K_eV": {"F": -3.32, "Se": -0.51}, "in_equilibrium_with": ["the phases into which the crystal would decompose, in its place", "elemental Hg", "solid CdSe from the Materials Project", "solid HgSe from the Materials Project", "solid CdF₂ from the Materials Project"]}}, "structure": {"cell": {"a": 8.643, "b": 7.488, "c": 7.061}, "sites": [["Hg", "2a", 0, 0.1661, 0], ["Cd", "2a", 0, 0.8335, 0.5008], ["Cd", "4b", 0.25, 0.6665, 0.0006], ["Se", "2a", 0, 0.1665, 0.6222], ["Se", "2a", 0, 0.8311, 0.1261], ["Se", "4b", 0.2485, 0.6658, 0.626]], "relaxed_in": "r²SCAN+rVV10", "starting_structure": "a calculated one from the Alexandria database"}, "ground_state": {"method": "r²SCAN+rVV10", "program": "our DFT code", "energy_above_hull_meV_per_atom": 11, "magnetic_order": "none"}, "notes_on_the_results": {"notes": ["Aligned by the mean electrostatic potential, HSE06's valence-band top lies 0.26 eV below r²SCAN+rVV10's, and its conduction-band bottom 0.25 eV above r²SCAN+rVV10's, whose gap is 0.63 eV with the supercell's settings. These values leave out spin–orbit coupling, which narrows the ground state's gap by 0.11 eV. Unless it is said below, a deep level stays put while those edges move, so its depth changes by that edge's shift.", "The level (+1/0) is shallow: no deeper state of its electron was found by a search that began in PBEsol, and a hydrogen-like model with a calculated band mass of 0.089 free-electron masses binds it by under 0.01 eV.", "At a charge of +1, it has 3 Cd at 2.34 to 2.37 Å, where Se had 3 Cd at 2.64 Å and 1 Hg at 2.66 Å (of which 1 Hg is now 3.88 Å away), and lies 0.6 Å off the site. At a charge of −1, it has 3 Cd at 2.28 to 2.37 Å, where Se had 3 Cd at 2.64 Å and 1 Hg at 2.66 Å (of which 1 Hg is now 3.03 Å away), and lies 1.4 Å off the site, and one Hg atom has moved 1.1 Å towards the defect's site.", "These energies put the crystal 11 meV per atom above its competing phases of other formulas, which is within the functional's error, so it is taken as level with them, which narrows the chemical potentials' range or fixes them.", "The level (0/−1) lies so near the conduction-band bottom that the charge −1 may not be stable. Only the nearest neighbours are listed, so longer bonds may be left out.", "Another form of this crystal is 1 meV per atom lower, so this one may be unstable to a distortion that this supercell can't hold.", "The remaining notes are on the crystal's structure and ground state.", "The ground state's band edges weren't searched for again with spin–orbit coupling, so its gap with that may be too wide."], "on_the_method": {"known_error": "Twenty donors' levels were 0.15 eV from measured ones on average, but the seven deeper than 0.1 eV were 0.4 off and the worst 1.4; formation energies were 0.5 eV off for Schottky and Frenkel pairs, nearly all in halides, and a like calculation of neutral oxygen vacancies was 0.8 eV off."}}, "run_times": {"this_property": ["Our DFT code, r²SCAN single point, 2 runs (16 atoms): 14 s (24 k-points) and 29 s (96 k-points) on 4 vCPUs (AMD EPYC).", "Our DFT code, r²SCAN single point with band energies (16 atoms, 54 k-points, bands at 90 k-points): 44 s on 16 vCPUs (AMD EPYC).", "Our DFT code, r²SCAN single point with band energies (16 atoms, 54 k-points, bands at 4 k-points): 20 s on 4 vCPUs (AMD EPYC).", "Our DFT code, HSE06 single point (16 atoms, 36 k-points): 2.6 min on 32 vCPUs (AMD EPYC).", "Our DFT code, r²SCAN single point with band energies (16 atoms, 54 k-points, bands at 4 k-points): 40 s on 4 vCPUs (AMD EPYC).", "Our DFT code, r²SCAN DFPT Γ-point phonons, permittivity and Born charges with their ground state (16 atoms, 96 k-points, further k-points of its own for the field's response): 5.3 min on 16 vCPUs (AMD EPYC).", "pydefect, finite-size charge corrections, 13 runs: 2 to 3 s each on 4 vCPUs (AMD EPYC), summing to 27 s.", "Its runs, timed or not, include those on the perfect crystal, and any on an element, but not those behind its hull of competing phases."]}}